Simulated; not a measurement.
{"formula": "CaCe2Se4", "space_group": "I-42d", "property": "refractive index and optical absorption", "method": {"name": "r²SCAN+rVV10 by independent particles, moved to HSE06's gap, without excitons, local fields, phonons or spin–orbit coupling", "program": "dft", "known_error": "We have no test on magnets, and in our tests on 54 other crystals with direct gaps over 1.2 eV, it missed the refractive index measured below the gap by 3% on average."}, "notes": ["Spin–orbit coupling, which is left out, splits a partly filled f shell, and may change the gap and this spectrum markedly.", "The onsets share the error of HSE06's gap. We have no test on such magnets, and in our tests on 44 magnetic insulators of 3d metals HSE06 missed the measured gap by 0.7 eV on average.", "The remaining notes are on the crystal's structure and ground state.", "r²SCAN leaves the 4f electron of trivalent Ce at the Fermi level, which can make an insulator a metal. A partly filled 4f shell has several states in r²SCAN, and a calculation can end in one that is up to 0.1 eV per atom above the lowest.", "r²SCAN+rVV10 can choose the wrong magnetic order, or give one to a crystal that really has none."], "caution": "Some of these results are doubtful; see the notes after them.", "structure": {"cell": {"a": 8.924, "c": 8.986}, "sites": [["Ca", "4a", 0, 0, 0], ["Ce", "8d", 0.3724, 0.25, 0.125], ["Se", "16e", 0.0726, 0.1796, 0.304]], "relaxed_in": "r²SCAN+rVV10", "starting_structure": "a calculated one, made by putting other elements into a structure from the Materials Project or the Crystallography Open Database and relaxing it with the learned potential PET-OMat"}, "values": {"refractive_index_at_long_wavelengths": 2.54, "electronic_permittivity": 6.47, "refractive_index_at_589_nm": 2.68, "refractive_index_at_589_nm_by_polarisation": {"across c": 2.68, "along c": 2.7}, "birefringence_at_long_wavelengths": 0.023, "birefringence_at_589_nm": 0.023, "abbe_number": null, "onset_of_direct_absorption_at_1_per_μm_eV": 2.63, "onset_above_band_gap_eV": 0.02, "onset_of_direct_absorption_at_10_per_μm_eV": 3.82, "direct_absorption_at_589_nm_per_μm": 0, "efficiency_of_an_ideal_solar_cell_0.5_μm_thick_by_direct_absorption_percent": 7.7}, "ground_state": {"method": "r²SCAN+rVV10", "program": "dft", "energy_above_hull_meV_per_atom": 0, "magnetic_order": "antiferromagnetic", "kind_of_order_is_decided_in_this_method": false}, "notes_on_the_results": {"notes": ["Every transition is moved up by 1.68 eV, which makes the least direct gap 2.61 eV, as in HSE06. That is also its band gap.", "The transition across r²SCAN+rVV10's least direct gap is forbidden or nearly so: its Kane energy 2|p|²/m is under 0.01 eV. The first transition at that point whose mean Kane energy is 1 eV or more lies 2.36 eV higher.", "The polarisations' onsets lie close together: their spread, from where one reaches 1 per μm to where all do, is 0.02 eV.", "Up to 10 eV, the mean ε₂, smoothed by 0.1 eV, has peaks of 0.39 at 2.7 eV, 0.55 at 3.3 eV, 9.7 at 5.6 eV and 11 at 6.8 eV.", "The mean index rises by 0.1446 from 656 to 486 nm, for an Abbe number of 11.6, which doesn't count, since the crystal absorbs at or near those wavelengths.", "Sunlight (AM1.5G) offers 4.9 mA/cm² above the band gap of 2.61 eV, of which a film 500 nm thick on a mirror, with no reflection at its front, absorbs 3.6. With only the radiative loss of a perfect absorber with that gap, a film's efficiency would be 7.7%. That is as uncertain as the absorption near the edge.", "The shift exceeds the gap that it corrects, so the strength of the absorption near the edge is uncertain. Where that absorption is strong, the index is uncertain too, even at long wavelengths. In a magnet one shift for all transitions is crude, and those within an ion's own shell, which colour many such crystals, are missing. r²SCAN+rVV10 misplaces the f levels of Ce, so the transitions from or to them are unreliable.", "The order of its spins splits polarisations that the given structure makes alike, so the spread of the onsets is unsure, and the birefringence may owe something to that order.", "The remaining notes are on the crystal's structure and ground state.", "The magnetic order is undecided, since the states that were compared may fill their orbitals differently.", "Beside the open 4f shell of trivalent Ce, the gap in r²SCAN+rVV10 usually opens at the 4f levels, and one of this size was typically a third of HSE06's in our tests."]}, "run_times": {"this_property": ["HSE06 single point with band energies (28 atoms, 16 k-points, bands at 5 k-points, spin-polarised): 80 min on 32 vCPUs (Intel Xeon).", "r²SCAN+rVV10 single point with independent-particle optics, with its SCF unconverged, 4 runs (28 atoms, 63 k-points, spin-polarised): from 11 min to 41 min (both of those: 1 k-point for the optics, 158 empty bands) on 16 vCPUs (Intel Xeon), summing to 1.8 h.", "r²SCAN+rVV10 single point with independent-particle optics (28 atoms, 63 k-points, 245 empty bands, k·p interpolation between the k-points, spin-polarised): 75 min on 32 vCPUs (Intel Xeon).", "r²SCAN+rVV10 single point with independent-particle optics (28 atoms, 63 k-points, 1 k-point for the optics, 158 empty bands, spin-polarised): 23 min on 16 vCPUs (Intel Xeon).", "Together these used 117 vCPU-hours."]}}